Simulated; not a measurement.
{"step": "W(CH3)6* + H* → W(CH3)5* + CH4*", "face": "W(110)", "about": "Part of a network of reactions for the thermal atomic layer deposition of W on itself. The slab was cut from the crystal at rev-vdW-DF2's lattice (a = 3.172 Å), and is 6.7 Å thick, with its lowest 50% of atoms held. In rev-vdW-DF2's tests of this slab with Cl, CO and an adatom, a finer k-mesh than the energies' moved an energy of adsorption by up to 0.04 eV (2.1%), a wider cell (where the site was the same) by 0.010 eV (0.5%), and more held layers by 0.02 eV (0.8%), where the percentages are of those energies' mean size.", "method": "Plane-wave PAW DFT in our DFT code. rev-vdW-DF2 made the structures and vibrations, from starts that learned potentials proposed, and r²SCAN+rVV10, optB88-vdW and RPBE are single points on those structures. optB88-vdW is close kin to rev-vdW-DF2, so their agreement shows little, and RPBE has no dispersion, so it binds large fragments too weakly. A star marks what is adsorbed. Each fragment is alone in its cell on a clean face, where a film that grows is crowded and rough. Energies are electronic, with no zero-point energy unless they say so. The slab is W64, with its lowest 32 atoms held, in a cell of 1.14 nm² by 27.5 Å, with a dipole correction. Its k-mesh is 3×3 for structures and 3×3 for energies, which are extrapolated from a Gaussian smearing of 0.2 eV. Each energy had a search for lower electronic states. rev-vdW-DF2's also tested for a magnet, and the other methods have spin only where it found one. Wavenumbers are with the slab held still, so by the reduced mass the stretch of a bond to one of its atoms is too low, by up to about half where that atom is much the lighter. Reactants and products are each at their lowest found, and apart, from runs that aren't among those timed here. For a metal complex that any cycle doses, a whole silane, H2, O2, O3 and N2O, that is only among the forms in which it lands from the gas. Atoms count as bonded within 1.22 times the sum of their covalent radii plus 0.1 Å, and hollows of different stacking aren't told apart.", "search": "The learned potential PET-MAD began 36 scans and 80 guesses with the bonds half made, and refined the lowest. Another learned potential climbed from 32 copies of the lowest tops. DFT tried 3 of the lowest paths, and a lower one may exist. Moves between sites and conformers are taken to be faster than the step. One calculator jumped between all these structures, which is the likely cause of any warning on its trajectory's energy.", "known_errors": ["Against 15 barriers of small molecules on Ru, Rh, Ir and NiAl, derived from measurements (three are those of functionals that match molecular beams, one of them RPBE), the mean absolute error was 0.41 eV (46% of the mean size) in rev-vdW-DF2, 0.50 (55%) in r²SCAN+rVV10, 0.35 (39%) in optB88-vdW and 0.16 (18%) in RPBE. On average rev-vdW-DF2 put the 7 from the gas 0.56 eV (77%) too low, the 5 splittings on the surface 0.29 eV (31%) too low and the 3 recombinations 0.28 eV (22%) too high. In rev-vdW-DF2, 29 differences between them of over 0.2 eV (0.87 on average) were 58% off, and 86% had the right sign. So rev-vdW-DF2 missed our pass mark (0.2 eV and 25%, with differences under 50% off and 85% right in sign). RPBE met it. Trends between faces are barely tested. No measured case had a halogen, a precursor or a large ligand, or was on Mo or a silicide.", "In all 26 whole reactions that were checked against tabulated enthalpies (of metal halides, carbonyls and RuO₄), all four methods put the way from the gaseous precursor to the film too far uphill, by a mean 1.6 to 1.9 eV a molecule (47% to 57% of the mean size). Their spread doesn't show this error, and how it's shared among the steps is unknown.", "A random 162 steps were searched again on PET-MAD alone, about three times as hard and from another seed. In rev-vdW-DF2 its top was over 0.1 eV lower (about 14% of a typical barrier) in 24, and that much higher in 11. Only 10 of the lower ones were converged saddles that lead to the products, and those were at most 0.5 eV lower.", "As a test of the program alone, VASP made r²SCAN+rVV10 single points on the same structures for 1099 steps of smaller fragments without spin. Its barriers differed from our DFT code's by a mean 0.004 eV (0.6% of their mean size), and by at most 0.03."], "outcome": "On the lowest proposed path DFT couldn't converge this step's saddle, so the barrier is only an estimate, which may be too high or too low. The top is no stationary point: DFT relaxed it with its reacting coordinates held where PET-MAD's path was highest, and with springs on any other bond within the adsorbate that was about to part. Its distances from the slab were held too, as a first relaxation slid away from that point or was otherwise unsound. ", "reaction_energy_eV": {"rev-vdW-DF2": -3.4, "r²SCAN+rVV10": -3.56, "optB88-vdW": -3.08, "RPBE": -2.66, "range": "0.90 eV, 28% of their mean size (0.48 eV without RPBE)", "signs": "agree"}, "in_rev-vdW-DF2": {"apart": {"W(CH3)6*": "H to 1 W (×2)", "H*": "H to 3 W", "W(CH3)5*": "W to 4 W; C to 1 W (×2); H to 1 W (×3); C to 2 W (×2)", "CH4*": "no bond to the slab"}, "at_the_top": {"bonds_to_the_slab_Å": {"H3–W(s)": [2.15], "C14–W(s)": [2.54], "H15–W(s)": [2.02], "H26–W(s)": [1.93, 2.01, 2.04]}, "own_bonds_Å": {"W1–C2": 2.17, "W1–C6": 2.13, "W1–C10": 2.14, "W1–C14": 2.25, "W1–C18": 2.15, "W1–C22": 2.14}, "bader_charge_e": -0.58, "bader_charges_e": {"W1": 1.99, "C2": -0.3, "C6": -0.36, "C10": -0.37, "C14": -0.41, "C18": -0.32, "C22": -0.38}, "work_function_eV": {"clean": 5.02, "with_it": 4.05}, "d_band_centre_of_the_bonded_atoms_when_clean_eV": 0.0, "largest_move_of_a_slab_atom_Å": 0.07}}, "notes": ["W(CH3)6* is taken as it lands from the gas, with no full bond from its W to the slab. A form with one may be much lower, and may be the one in which it lands on another face.", "Past the top further bonds part, to give W(CH3)4* + CH4* + CH3*, so the path doesn't end at the equation's products, and any backward rate follows only from detailed balance."], "run_times": ["a search for a fragment's poses with the learned potential PET-MAD (89 atoms): 1,206 s on 16 vCPUs (Intel Xeon).", "a search for a step's saddles with the learned potential PET-MAD (90 atoms): 5,399 s on 16 vCPUs (Intel Xeon).", "rev-vdW-DF2 search for a saddle and its ends in our DFT code, with the learned potential PET-MAD choosing the steps (90 atoms): 22,145 s on 16 vCPUs (Intel Xeon).", "rev-vdW-DF2 relaxation of a slab in our DFT code (64 atoms): 78 s on 16 vCPUs (Intel Xeon).", "rev-vdW-DF2 single point on a slab in our DFT code, with a search for lower electronic states, 3 runs (64 to 90 atoms): 57 to 578 s each on 16 vCPUs (AMD EPYC, Intel Xeon).", "r²SCAN+rVV10 single point on a slab in our DFT code, with a search for lower electronic states, 2 runs (64 to 90 atoms): 232 to 233 s each on 16 vCPUs (AMD EPYC, Intel Xeon).", "optB88-vdW single point on a slab in our DFT code, with a search for lower electronic states, 2 runs (64 to 90 atoms): 48 to 50 s each on 16 vCPUs (AMD EPYC).", "RPBE single point on a slab in our DFT code, with a search for lower electronic states, 2 runs (64 to 90 atoms): 58 to 106 s each on 16 vCPUs (Intel Xeon).", "searches for saddles and their ends with a learned potential, and not DFT (90 atoms): 58 s on one shared H100.", "rev-vdW-DF2 relaxation of a held top in our DFT code, with the learned potential PET-MAD choosing the steps (90 atoms): 188 s on 16 vCPUs (Intel Xeon).", "rev-vdW-DF2 force constants of an adsorbate by finite differences in our DFT code, 5 runs (90 atoms): 1,206 to 2,065 s each on 16 vCPUs (AMD EPYC, Intel Xeon)."]}